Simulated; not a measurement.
{"formula": "LaYPd2As2", "space_group": "P-3m1", "property": "surface energy and work function", "of": {"face": "(1 0 -1 0)", "termination": "PdAs, with LaY at 1.26 Å beneath it as cut"}, "method": {"name": "r²SCAN on a slab", "program": "dft", "known_error": "In our r²SCAN tests, work functions were 0.2 eV too low on average and up to 0.7 (37 faces of 16 crystals), and five elements' mean surface energies within 21% of measurement; compounds' are untested."}, "notes": ["The surface stress is rough: in our test on one face of a metal, it went from 0.8 to 1.9 N/m with the mesh and the thickness.", "The slab is bare and stoichiometric. A learned potential (PET-OMat) chose its cut and starting positions, from which r²SCAN relaxed it. A reconstruction may have been missed, and no other thickness was tried."], "values": {"surface_energy_J_per_m2": 1.25, "work_function_eV": 3.99, "tensile_surface_stress_averaged_over_directions_N_per_m": 1.1, "outer_atoms_move_out_from_slab_middle_A": {"Pd": -0.2, "As": -0.08}}, "structure": {"cell": {"a": 4.356, "c": 7.737}, "sites": [["La", "1a", 0, 0, 0], ["Y", "1b", 0, 0, 0.5], ["Pd", "2d", "1/3", "2/3", 0.272], ["As", "2d", "1/3", "2/3", 0.7433]], "relaxed_in": "r²SCAN", "starting_structure": "a calculated one from the Alexandria database", "slab": {"atoms": 24, "thickness_A": 15.1, "surface_cell": {"a": 4.36, "b": 7.74, "gamma": 90.0}}}, "ground_state": {"method": "r²SCAN", "program": "dft", "energy_above_hull_meV_per_atom": 7, "magnetic_order": "none"}, "notes_on_the_results": {"notes": ["Relaxing forms new Pd–As bonds of 2.63 Å in place of severed ones.", "The cut breaks 11.9 Pd–As (2.52 Å), 5.9 La–As (3.20 Å), 5.9 La–Pd (3.28 Å), 5.9 Y–As (3.14 Å) and 5.9 Y–Pd (3.07 Å) bonds per nm², for the two new faces together."]}, "run_times": {"this_property": ["The learned potential PET-OMat, first guess at the structure, which DFT may not use (6 atoms): 12 s on 4 vCPUs (AMD EPYC).", "The learned potential PET-OMat, screening and relaxations of candidate slabs, 3 runs (at most 112 atoms): from 29 s (1 face) to 3.7 min (13 faces) on 16 vCPUs (Intel Xeon), summing to 4.7 min.", "r²SCAN relaxation in a fixed cell, 3 runs (cell with vacuum): from 57 s (24 atoms, 45 k-points, 6 steps) to 71 s (30 atoms, 36 k-points, 5 steps) on 16 vCPUs (Intel Xeon), summing to 3.1 min.", "r²SCAN single point, 4 runs: from 21 s (24 atoms, 104 k-points, cell with vacuum) to 53 s (30 atoms, 65 k-points, cell with vacuum) on 16 vCPUs, summing to 2.7 min.", "r²SCAN single point, 2 runs (6 atoms): 89 s (1,560 k-points) and 1.8 min (1,638 k-points) on 4 vCPUs (Intel Xeon).", "Together these used 3.0 vCPU-hours.", "These runs were for 3 cuts of its faces together."]}}